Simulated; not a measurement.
{"formula": "BiCuPtS3", "space_group": "P2_12_12_1", "property": "surface energy and band edges", "of": {"face": "(0 0 1)", "termination": "Cu, with 2 S at 0.34 Å beneath it as cut"}, "method": {"name": "r²SCAN on a slab, with HSE06 for the band edges that are marked so", "program": "dft", "known_error": "In our tests on ten faces, ionisation energies were on average 0.4 eV off in HSE06 and 0.8 in r²SCAN, and up to 1.1 and 1.7 too low (MgO), and seven faces' affinities 0.3 and 0.4 eV off on average, and up to 0.9 and 1.2; the surface energy is untested."}, "notes": ["The cut breaks 5.2 Bi–S (2.88 Å) and 5.2 Cu–S (2.27 Å) bonds per nm², for the two new faces together.", "The slab is bare and stoichiometric. A learned potential (PET-OMat) chose its cut and starting positions, from which r²SCAN relaxed it, with its middle held. A reconstruction may have been missed.", "The remaining notes are on the crystal's structure and ground state.", "The ground state's band edges weren't searched for again with spin–orbit coupling, so its gap with that may be too wide. The ground state's two gaps alone don't show whether spin–orbit coupling has inverted the bands.", "r²SCAN puts Cu's and Ag's filled d levels too high, so such a compound's gap is typically 0.6 to 1.1 eV too narrow, and can close.", "With spin–orbit coupling a gap in r²SCAN is usually too narrow, unless the bands are inverted, so it needn't be nearer the real one than the gap without."], "caution": "Some of these results are doubtful; see the notes after them.", "values": {"surface_energy_J_per_m2": 0.35, "ionisation_energy_eV": 5.04, "electron_affinity_eV": 4.36, "ionisation_energy_hse06_eV": 5.53, "electron_affinity_hse06_eV": 4.26, "gap_at_face_eV": 0.68, "tensile_surface_stress_averaged_over_directions_N_per_m": 0.5, "outer_atoms_move_out_from_slab_middle_A": {"Cu": -0.53}}, "structure": {"cell": {"a": 4.951, "b": 7.755, "c": 12.642}, "sites": [["Bi", "4a", 0.0901, 0.1191, 0.1307], ["Cu", "4a", 0.0226, 0.119, 0.4389], ["Pt", "4a", 0.0049, 0.6324, 0.7496], ["S", "4a", 0.2342, 0.6357, 0.9127], ["S", "4a", 0.2392, 0.1266, 0.9109], ["S", "4a", 0.2379, 0.3809, 0.704]], "relaxed_in": "r²SCAN", "starting_structure": "a calculated one from the Materials Project", "slab": {"atoms": 48, "thickness_A": 25.3, "surface_cell": {"a": 4.95, "b": 7.76, "gamma": 90.0}}}, "ground_state": {"method": "r²SCAN", "program": "dft", "energy_above_hull_meV_per_atom": 0, "magnetic_order": "none"}, "notes_on_the_results": {"notes": ["The values leave out spin–orbit coupling, which takes the crystal's gap from 0.68 to 0.47 eV, and can move both band edges. If it inverts the bands, the real face may have states that cross the gap."]}, "run_times": {"this_property": ["The learned potential PET-OMat, first guess at the structure, which DFT may not use (24 atoms): 7 s on 4 vCPUs (Intel Xeon).", "The learned potential PET-OMat, screening and relaxations of candidate slabs, 3 runs (at most 128 atoms): from 51 s (1 face) to 6.6 min (15 faces) on 16 vCPUs (AMD EPYC), summing to 9.1 min.", "r²SCAN relaxation in a fixed cell (24 atoms, 15 k-points, cell with vacuum, 5 steps): 37 s on 4 vCPUs (AMD EPYC).", "r²SCAN relaxation in a fixed cell, 8 runs (cell with vacuum): from 30 s (48 atoms, 10 k-points, 6 steps) to 3.3 min (120 atoms, 6 k-points, 6 steps) on 16 vCPUs, summing to 10 min.", "r²SCAN single point, 3 runs (24 atoms): from 17 s (12 k-points, cell with vacuum) to 77 s (24 k-points, cell with vacuum) on 4 vCPUs, summing to 2.2 min.", "r²SCAN single point, 13 runs: from 13 s (24 atoms, 90 k-points) to 1.9 min (72 atoms, 12 k-points, cell with vacuum) on 16 vCPUs, summing to 11 min.", "r²SCAN single point with band energies, 4 runs (cell with vacuum): from 50 s (48 atoms, 24 k-points, bands at 22 k-points) to 5.5 min (120 atoms, 12 k-points, bands at 14 k-points) on 16 vCPUs, summing to 10 min.", "r²SCAN single point with band energies, 2 runs (24 atoms, bands at 1 k-point): 28 s (54 k-points) and 29 s (48 k-points) on 4 vCPUs (AMD EPYC).", "HSE06 single point with band energies (24 atoms, 54 k-points, bands at 7 k-points): 84 s on 32 vCPUs (AMD EPYC).", "HSE06 single point, 4 runs (cell with vacuum): from 48 s (24 atoms, 12 k-points) to 9.3 min (72 atoms, 6 k-points) on 16 vCPUs (AMD EPYC), summing to 15 min.", "Together these used 16 vCPU-hours.", "These runs were for 5 cuts of its faces together."]}}